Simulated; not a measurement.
{"formula": "AgCuCdSiS4", "space_group": "I-4", "property": "relaxed structure and formation energy", "method": {"name": "r²SCAN", "program": "dft", "known_error": "On compounds other than oxides and halides in our tests, it missed measured formation enthalpies by 0.06 eV per atom and volumes by 1.6% on average. Its competing phases and elements may have used any of our builds. Put on one zero, their energies agreed within 0.13 meV per atom in nine of ten, but about one magnetic run in fifty ended in another state."}, "notes": ["A learned potential took the relaxation's first steps, and DFT finished it. No distortion of lower symmetry was looked for, except any that an order of spins or orbitals brings, so the crystal may be unstable against one.", "The hull is built from a list of measured and predicted phases of these elements, in the same method. Most of those were relaxed by a learned potential and then loosely by DFT, which in a few left the potential's cell as it was.", "In our tests the cohesive energies of 22 transition metals missed by 0.4 eV per atom on average, and a compound carries its elements' errors in proportion.", "The formation energy is relative to fcc Ag, fcc Cu, hcp Cd, diamond Si and orthorhombic S₈.", "Our list of phases has no other structure of this formula, so none was compared.", "r²SCAN puts Cu's and Ag's filled d levels too high, so such a compound's gap is typically 0.6 to 1.1 eV too narrow, and can close."], "structure": {"cell": {"a": 5.555, "c": 10.663}, "sites": [["Ag", "2a", 0, 0, 0], ["Cu", "2b", 0, 0, 0.5], ["Cd", "2c", 0, 0.5, 0.25], ["Si", "2d", 0, 0.5, 0.75], ["S", "8g", 0.1992, 0.2644, 0.6291]], "relaxed_in": "r²SCAN", "before_relaxation": {"source": "a calculated one from the Open Quantum Materials Database", "space_group": "I-4", "cell": {"a": 5.553, "c": 10.847}, "sites": [["Ag", "2a", 0, 0, 0], ["Cu", "2b", 0, 0, 0.5], ["Cd", "2c", 0, 0.5, 0.25], ["Si", "2d", 0, 0.5, 0.75], ["S", "8g", 0.1996, 0.2643, 0.6288]]}}, "values": {"formation_energy_eV_per_atom": -0.598, "energy_above_hull_meV_per_atom": 11, "cohesive_energy_eV_per_atom": 3.64, "band_gap_eV": 1.27, "gap_is_direct": true, "least_direct_gap_eV": 1.27, "density_g_per_cm3": 4.44, "volume_Å3_per_atom": 20.57, "magnetic_order": "none", "dimensions_of_bonding": 3, "is_polar": false, "nearest_neighbours_Å": {"Si–S": 2.14, "Cu–S": 2.3, "Ag–S": 2.53, "Cd–S": 2.57}, "neighbours": {"Ag": "4 S at 2.53 Å [AgS₄ tetrahedron, angles 107 to 114°]", "Cu": "4 S at 2.30 Å [CuS₄ tetrahedron]", "Cd": "4 S at 2.57 Å [CdS₄ tetrahedron, angles 105 to 120°]", "Si": "4 S at 2.14 Å [SiS₄ tetrahedron]", "S": "1 Si at 2.14 Å, 1 Cu at 2.30 Å, 1 Ag at 2.53 Å and 1 Cd at 2.57 Å"}, "shortest_distances_of_other_pairs_Å": {"Ag–Cd": 3.85, "Ag–Si": 3.85, "Cu–Cd": 3.85, "Cu–Si": 3.85, "Ag–Cu": 3.93, "Cd–Si": 3.93}, "lowest_mixture_of_other_formulas": [{"formula": "Ag2CdSiS4", "space_group": "Pmn2_1", "share_of_atoms": 0.5, "formation_energy_eV_per_atom": -0.576, "structure_is_by_analogy": true}, {"formula": "Cu2CdSiS4", "space_group": "Pmn2_1", "share_of_atoms": 0.5, "formation_energy_eV_per_atom": -0.641, "structure_is_from": "the Materials Project"}], "energy_above_that_mixture_meV_per_atom": 11}, "notes_on_the_results": {"notes": ["Through its 4 S, Ag shares corners with 4 Cu, 4 Cd and 4 Si. Through its 4 S, Cu shares corners with 4 Ag, 4 Cd and 4 Si. Through its 4 S, Cd shares corners with 4 Ag, 4 Cu and 4 Si. Through its 4 S, Si shares corners with 4 Ag, 4 Cu and 4 Cd.", "No moments survive from a start with parallel spins.", "The band gap is direct, at Γ."]}, "run_times": {"relaxation_and_ground_state": ["The learned potential PET-MAD, first guess at the structure, which DFT may not use (8 atoms): 14 s on 4 vCPUs (AMD EPYC).", "r²SCAN single point, 2 runs (8 atoms): 9 s (4×4×4 k-mesh, spin-polarised) and 18 s (245 k-points) on 4 vCPUs (AMD EPYC).", "r²SCAN relaxation (8 atoms, 4×4×4 k-mesh, 4 steps): 10 s on 4 vCPUs (AMD EPYC).", "r²SCAN single point with band energies, 2 runs (8 atoms, 4×4×4 k-mesh): 10 s (bands at 3 k-points) and 21 s (bands at 80 k-points) on 4 vCPUs (AMD EPYC).", "Together these used 5.5 vCPU-minutes."]}}